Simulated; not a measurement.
{"formula": "Sr2GaSiP", "space_group": "P2_1/m", "property": "point defect", "of": {"defect": "Sr vacancy", "site": ["Sr", "2e", 0.1842, 0.25, 0.4029]}, "method": {"name": "r²SCAN+rVV10 supercell at one k-point, searched from several starting structures in PBEsol, corrected for its size, and set against HSE06's band edges", "program": "VASP 6.6.1, with our DFT code for the band edges and the permittivity, and pydefect 0.10.1 for the correction"}, "notes": ["Charges from +2 to −2 were calculated, in a supercell of 50 atoms whose images lie 10.9 Å apart. There, at one mean-value k-point, away from Γ, VASP relaxed 26 defect structures with PBEsol, and then, with r²SCAN+rVV10, the best at each charge that the defect held. A relaxation stops, often at its first step in the second functional, once it is predicted to gain under 4 meV more in the first or 8 meV in the second, and that gain is counted. One that runs out of steps may have up to 50 meV left. The size correction (after Kumagai and Oba) uses a static permittivity of 17 to 26 by axis. Of two sites it is on the one that is lowest at a charge of −2, by 0.17 eV in PBEsol. Its other charges were started only there, and on another site its levels may differ."], "caution": "Some of these results are doubtful; see the notes after them.", "values": {"host_band_gap_eV": 0.44, "stable_charges": [0, -2], "further_charges_may_be_stable": true, "transition_levels": [{"charges": "0/-2", "above_valence_band_eV": 0.34, "below_conduction_band_eV": 0.1}], "formation_energy_with_fermi_level_at_valence_band_top_eV": {"+2": 3.15, "+1": 3.53, "0": 2.96, "-2": 3.64}, "formation_energy_with_fermi_level_in_mid_gap_eV": 2.96, "growth_for_these_energies": {"favours_the_defect": "most", "chemical_potentials_from_elements_at_0_K_eV": {"Sr": -0.93}, "in_equilibrium_with": ["the phases into which the crystal would decompose, in its place", "solid Sr₃P₂ from the Materials Project", "solid SrGaSi from the Materials Project", "solid Sr₂Ga₃Si from OQMD", "solid Sr₄SiP₄ from the Materials Project"]}}, "structure": {"cell": {"a": 7.446, "b": 4.199, "c": 9.317, "beta": 107.5}, "sites": [["Sr", "2e", 0.1842, 0.25, 0.4029], ["Sr", "2e", 0.231, 0.25, 0.964], ["Ga", "2e", 0.5024, 0.25, 0.7344], ["Si", "2e", 0.68, 0.25, 0.3004], ["P", "2e", 0.823, 0.25, 0.8232]], "relaxed_in": "r²SCAN+rVV10", "starting_structure": "a calculated one from the Alexandria database"}, "ground_state": {"method": "r²SCAN+rVV10", "program": "our DFT code", "energy_above_hull_meV_per_atom": 102, "magnetic_order": "none"}, "notes_on_the_results": {"notes": ["Aligned by the mean electrostatic potential, HSE06's valence-band top lies 0.21 eV below r²SCAN+rVV10's, and its conduction-band bottom 0.11 eV above r²SCAN+rVV10's, whose gap is 0.12 eV with the supercell's settings. Unless it is said below, a deep level stays put while those edges move, so its depth changes by that edge's shift.", "The level (0/−2) takes more than one electron at once (negative U), and there the charge −1 lies 0.27 eV higher with its hole self-trapped (and its self-interaction taken out). No positive state was found to be stable in the gap (though the crossing (+2/0) lies only 0.09 eV inside the valence band).", "At a charge of −2, its 2 nearest P (at first 2.96 Å away) move by under 0.05 Å on average, its nearest Ga (at first 3.28 Å away) moves about 0.1 Å inwards, and its 3 nearest Si (at first 3.38 to 3.59 Å away) move about 0.15 Å outwards. At a charge of 0, one P atom nearby moves 1.1 Å towards the site, and then has 1 P at 2.21 Å and 1 Ga at 2.34 Å, while one other P atom moves 1.1 Å towards the site.", "At a charge of +2 it or the atoms near it can rearrange, but the best such structure that was found misses being stable by 0.18 eV where it comes nearest: one Si atom nearby moves 4.9 Å, into the empty site, and then has 2 P at 2.32 Å, 1 Si at 2.56 Å and 1 Ga at 2.75 Å.", "These energies put the crystal 102 meV per atom above its competing phases of other formulas, so it is taken as level with them, which narrows the chemical potentials' range or fixes them.", "At a charge of 0 or above, the vacancy's holes can bond the anions around it in many ways. So further starting structures brought those anions together, or moved one towards the empty site. The most promising new structures, if any, were also relaxed in r²SCAN+rVV10, and count where it finds them clearly lower. A still lower one isn't ruled out. That near the conduction-band bottom, and at so high a charge, (0/−2) may not lie in the gap at all, given the error of the correction for the cell's size.", "These further numbers aren't settled. The distortion that traps the hole costs 0.14 eV, so that its light would peak at 0.23 eV.", "With the Fermi level at the valence-band top, Ga on Sr's site and a distant vacancy of Ga together cost 0.8 eV less, so there this vacancy may turn into such a pair.", "With the Fermi level at the valence-band top, the formation energy is 3.57 eV at a charge of −1. By these runs that charge is never stable.", "No growth is in equilibrium with so unstable a crystal. Its own atoms' chemical potentials are on average 0.10 eV higher than those that are used, and one element's may be many times that, which would shift the formation energies, but not the levels.", "At a charge of +1, where it isn't stable, the last carriers may be the band's own, which only so small a cell holds near the defect. The level (0/−2) lies inside r²SCAN's own conduction band, and would leave the gap if it moved with that edge to HSE06's. Only the nearest neighbours are listed, so longer bonds may be left out.", "The remaining notes are on the crystal's structure and ground state.", "In r²SCAN+rVV10, a gap as narrow as this crystal's is often half the real one, or less."], "on_the_method": {"known_error": "This sort of defect wasn't checked systematically, but donors' levels deeper than 0.1 eV were 0.4 eV from measured ones on average, and anion vacancies' 0.6 eV; formation energies were 0.5 eV off for Schottky and Frenkel pairs, nearly all in halides, and a like calculation of neutral oxygen vacancies was 0.8 eV off."}}, "run_times": {"this_property": ["Our DFT code, r²SCAN single point, 2 runs (10 atoms): 6 s (36 k-points) and 14 s (144 k-points) on 4 vCPUs (AMD EPYC).", "Our DFT code, r²SCAN single point with band energies (10 atoms, 90 k-points, bands at 157 k-points): 9 s on 16 vCPUs (AMD EPYC).", "Our DFT code, r²SCAN single point with band energies, 2 runs (10 atoms): 15 s (90 k-points, bands at 35 k-points) and 36 s (72 k-points, bands at 4 k-points) on 4 vCPUs.", "Our DFT code, HSE06 single point with band energies, 4 runs (10 atoms, 70 k-points): from 1.9 min (bands at 4 k-points) to 9.0 min (bands at 8 k-points) on 16 vCPUs, summing to 18 min.", "Our DFT code, r²SCAN DFPT Γ-point phonons, permittivity and Born charges with their ground state (10 atoms, 144 k-points, further k-points of its own for the field's response): 3.4 min on 16 vCPUs (AMD EPYC).", "pydefect, finite-size charge corrections, 27 runs: 2 to 4 s each on 4 vCPUs, summing to 64 s.", "Its runs, timed or not, include those on the perfect crystal, and any on an element, but not those behind its hull of competing phases."]}}